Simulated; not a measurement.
{"formula": "Ba3TiNb4O15", "space_group": "P4bm", "property": "relaxed structure and formation energy", "method": {"name": "r²SCAN", "program": "dft", "known_error": "On oxides and halides in our tests, it missed measured formation enthalpies by 0.07 eV per atom and volumes by 1% on average. Its competing phases and elements may have used any of our builds. Put on one zero, their energies agreed within 0.13 meV per atom in nine of ten, but about one magnetic run in fifty ended in another state."}, "notes": ["A learned potential took the relaxation's first steps, and DFT finished it. No distortion of lower symmetry was looked for, except any that an order of spins or orbitals brings, so the crystal may be unstable against one.", "The hull is built from a list of measured and predicted phases of these elements, in the same method. Most of those were relaxed by a learned potential and then loosely by DFT, which in a few left the potential's cell as it was.", "In our tests the cohesive energies of 22 transition metals missed by 0.4 eV per atom on average, and a compound carries its elements' errors in proportion.", "A label such as Ba1 counts that element's sites, in the structure's order.", "The formation energy is relative to bcc Ba, ω-Ti (lower in r²SCAN than its usual form), bcc Nb and O₂ molecules.", "The gap in r²SCAN is typically 20 to 30% too narrow, by our tests."], "structure": {"cell": {"a": 12.54, "c": 4.039}, "sites": [["Ba", "2a", 0, 0, 0], ["Ba", "4c", 0.1658, 0.6658, 0.0081], ["Ti", "2b", 0.5, 0, 0.5397], ["Nb", "8d", 0.0737, 0.217, 0.5176], ["O", "2b", 0.5, 0, 0.9691], ["O", "4c", 0.2803, 0.7803, 0.4802], ["O", "8d", 0.0057, 0.6553, 0.4801], ["O", "8d", 0.0667, 0.8589, 0.4799], ["O", "8d", 0.0787, 0.2076, 0.9796]], "relaxed_in": "r²SCAN", "before_relaxation": {"source": "a calculated one from the Alexandria database", "space_group": "P4bm", "cell": {"a": 12.687, "c": 4.131}, "sites": [["Ba", "2a", 0, 0, 0], ["Ba", "4c", 0.1636, 0.6636, 0.0108], ["Ti", "2b", 0.5, 0, 0.539], ["Nb", "8d", 0.0742, 0.2163, 0.5193], ["O", "2b", 0.5, 0, 0.9621], ["O", "4c", 0.28, 0.78, 0.475], ["O", "8d", 0.0053, 0.6547, 0.476], ["O", "8d", 0.0672, 0.8593, 0.4737], ["O", "8d", 0.0775, 0.2078, 0.9738]]}}, "values": {"formation_energy_eV_per_atom": -3.173, "energy_above_hull_meV_per_atom": 12, "cohesive_energy_eV_per_atom": 6.61, "band_gap_eV": 2.87, "gap_is_direct": false, "least_direct_gap_eV": 3.21, "density_g_per_cm3": 5.6, "volume_Å3_per_atom": 13.81, "magnetic_order": "none", "dimensions_of_bonding": 3, "is_polar": true, "nearest_neighbours_Å": {"Ti–O": 1.73, "Nb–O": 1.87, "Ba–O": 2.75}, "neighbours": {"Ba1": "12 O (4 at 2.75, 4 at 2.78 and 4 at 2.87 Å) [BaO₁₂ cuboctahedron]", "Ba2": "15 O at 2.77 to 3.46 Å", "Ti": "6 O (1 at 1.73, 4 at 1.96 and 1 at 2.30 Å) [TiO₆ octahedron, uneven bonds, angles 83 to 97°]", "Nb": "6 O at 1.87 to 2.18 Å [NbO₆ octahedron, uneven bonds, angles 82 to 99°]", "O1": "2 Ti at 1.73 and 2.30 Å (180° apart) and 2 Ba at 2.94 Å", "O2": "2 Nb at 2.00 Å (136° apart) and 2 Ba at 2.79 and 2.94 Å", "O3": "1 Nb at 1.89 Å, 1 Ti at 1.96 Å (Nb–O–Ti 144°) and 2 Ba at 2.77 and 2.93 Å", "O4": "2 Nb at 2.01 and 2.07 Å (170° apart) and 3 Ba (1 at 2.75, 1 at 2.87 and 1 at 3.32 Å)", "O5": "2 Nb at 1.87 and 2.18 Å (172° apart) and 3 Ba (1 at 2.78, 1 at 3.25 and 1 at 3.46 Å)"}, "shortest_distances_of_other_pairs_Å": {"Ba–Nb": 3.47, "Ba–Ti": 3.5, "Ti–Nb": 3.67, "Nb–Nb": 3.71}, "lowest_mixture_of_other_formulas": [{"formula": "BaNb2O6", "space_group": "P2_1/c", "share_of_atoms": 0.602, "formation_energy_eV_per_atom": -3.121, "structure_is_from": "the Materials Project"}, {"formula": "Ba5Nb4O15", "space_group": "P-3m1", "share_of_atoms": 0.241, "formation_energy_eV_per_atom": -3.21, "structure_is_from": "the Materials Project"}, {"formula": "Ba4Ti13O30", "space_group": "Cmce", "share_of_atoms": 0.157, "formation_energy_eV_per_atom": -3.389, "structure_is_from": "the Materials Project"}], "energy_above_that_mixture_meV_per_atom": 12}, "notes_on_the_results": {"notes": ["Through its 12 O, Ba1 shares faces with 6 Ba and 8 Nb, and corners with 8 Ba. Through its 15 O, Ba2 shares faces with 4 Ba, 2 Ti and 8 Nb, and corners with 9 Ba. Through its 6 O, Ti shares faces with 4 Ba, and corners with 2 Ti (Ti–O–Ti 180°) and 4 Nb. Through its 6 O, Nb shares faces with 6 Ba, and corners with 1 Ti and 5 Nb (Nb–O–Nb 136 to 172°).", "Another structure of this formula, one from the Materials Project in space group Pc, lies 3 meV per atom above the crystal, which counts as a tie, and has nearly the same volume.", "The relaxed crystal is itself among the listed phases, one from the Materials Project, and the Materials Project or the COD lists a sample in its space group.", "No moments survive from a start with parallel spins.", "The band gap is indirect, from R to X. The least direct gap lies at Z."]}, "run_times": {"relaxation_and_ground_state": ["The learned potential PET-MAD, first guess at the structure, which DFT may not use (46 atoms): 16 s on 4 vCPUs (AMD EPYC).", "r²SCAN single point (46 atoms, 16 k-points, spin-polarised): 51 s on 4 vCPUs (AMD EPYC).", "r²SCAN single point (46 atoms, 81 k-points): 25 s on 16 vCPUs (AMD EPYC).", "r²SCAN relaxation (46 atoms, 16 k-points, 7 steps): 22 s on 16 vCPUs (AMD EPYC).", "r²SCAN single point with band energies, 2 runs (46 atoms, 16 k-points): 17 s (bands at 26 k-points) and 26 s (bands at 30 k-points) on 16 vCPUs (AMD EPYC).", "Together these used 28 vCPU-minutes."]}}